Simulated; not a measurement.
{"formula": "Pd2PtAg", "space_group": "Cmmm", "property": "electron–phonon coupling and superconductivity", "method": {"name": "Harmonic phonons and their coupling to the electrons by linear response in r²SCAN, without spin–orbit coupling, and then the isotropic Eliashberg equations, with an assumed μ* of 0.13, the conventional value (arXiv:cond-mat/9604124), which we take at the phonons' root mean square energy", "program": "dft", "known_error": "In our tests on 39 superconductors it gave 0.3 to 5.5 times the measured transition temperature, and typically 1.3 times, on 20 its λ was typically 1.5 times the value inferred from experiment, and a few metals that hardly superconduct, or don't, got transitions of up to 12 K."}, "notes": ["The mesh of phonons stands for a supercell 11 Å wide. The electrons' smearing of 0.4 eV, with which the phonons were calculated, can hide a weak charge-density wave. For the sums over the Fermi surface, the phonons and their coupling were interpolated onto a much denser mesh.", "Spin–orbit coupling is left out, which may matter with Pt.", "A transition temperature of zero means that none was found down to 0.1 K."], "caution": "Some of these results are doubtful; see the notes after them.", "structure": {"cell": {"a": 5.629, "b": 7.932, "c": 2.767}, "sites": [["Pd", "4e", 0.25, 0.25, 0], ["Pt", "2c", 0.5, 0, 0.5], ["Ag", "2d", 0, 0, 0.5]], "relaxed_in": "r²SCAN", "starting_structure": "a calculated one, made by putting other elements into a structure from the Materials Project or the Crystallography Open Database and relaxing it with the learned potential PET-OMat"}, "values": {"electron_phonon_coupling_lambda": 0.28, "lambda_by_the_element_that_moves": {"Pd": 0.12, "Pt": 0.1, "Ag": 0.05}, "three_lowest_branches_share_of_lambda_percent": 50, "most_strongly_coupled_share_of_the_zone_that_gives_half_of_lambda_percent": 45, "superconducting_temperature_K": 0.0, "superconducting_temperature_at_other_mu_star_K": {"0.10": 0, "0.16": 0}, "superconducting_temperature_anisotropic_K": 0.0, "sommerfeld_coefficient_with_phonon_enhancement_mJ_per_K2_per_mol_of_formula_units": 12, "states_of_both_spins_at_fermi_level_per_eV_per_atom": 1.02, "plasma_energy_eV": 6.4, "root_mean_square_fermi_speed_1e6_m_per_s": 0.49, "coupling_weighted_logarithmic_mean_phonon_energy_meV": 12, "coupling_weighted_root_mean_square_phonon_energy_meV": 14, "lambda_times_mean_square_phonon_energy_meV2": 55, "phonon_energy_below_which_half_of_lambda_lies_meV": 13, "highest_phonon_energy_meV": 28}, "ground_state": {"method": "r²SCAN", "program": "dft", "energy_above_hull_meV_per_atom": 0, "magnetic_order": "none"}, "notes_on_the_results": {"notes": ["With an eighth of the points on the mesh for the Fermi surface, λ comes out 2% lower. The full mesh's density of states is within 3% of the converged one. The phonons' own mesh wasn't refined."]}, "run_times": {"this_property": ["r²SCAN single point (4 atoms, 128 k-points): 8 s on 4 vCPUs (Intel Xeon).", "r²SCAN relaxation (4 atoms, 600 k-points, 4 steps): 19 s on 4 vCPUs (Intel Xeon).", "r²SCAN relaxation (4 atoms, 3,264 k-points, 4 steps): 29 s on 16 vCPUs (Intel Xeon).", "r²SCAN DFPT electron–phonon coupling with its ground state, Boltzmann resistivity and Eliashberg equations (4 atoms, 432 k-points, 16-point q-mesh, 8,192-point fine k- and q-mesh): 19 min on 16 vCPUs (Intel Xeon).", "Together these used 5.3 vCPU-hours."]}}